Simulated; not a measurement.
{"formula": "BaAlGeF", "space_group": "P4/nmm", "property": "phonon spectrum", "method": {"name": "harmonic phonons by finite displacements in r²SCAN", "program": "The DFT code for the forces and phonopy 4.13 for the interpolation, with our own scripts for the force constants and sums", "known_error": "In our tests on crystals that r²SCAN makes metals without moments, the entropy at 298 K was typically 2% from the measured one and at worst 13% too low (13 crystals), the highest optical frequency at Γ, without any longitudinal shift, typically 4% and at worst 14% (14), and the zone's boundary wasn't tested."}, "notes": ["The force constants are from frozen waves at 7 distinct wavevectors, on a superlattice that is at least 11 Å across.", "The electrons are smeared by 0.15 eV, which weakens any anomaly that comes from the Fermi surface.", "The sums over the modes are given whether or not the crystal survives to each temperature, and leave out anharmonicity, thermal expansion and the electrons' part.", "The k-points can move a metal's low modes far: in our tests a denser mesh raised one by half in one metal, and made a large imaginary one real in another.", "An instability that the Fermi surface causes between the calculated wavevectors could be missed, as could a weak one to a uniform strain.", "The Debye temperature is that of a Debye spectrum with the same mean frequency, and can lie far from the usual one, which rests on the sound waves.", "The dispersion's lines are in the reciprocal axes of the conventional cell, and run from Γ up to the wave that doubles the primitive cell. A point with * is interpolated, which is least sure for the lowest branches, and can make a real mode imaginary."], "caution": "Some of these results are doubtful; see the notes after them.", "values": {"has_imaginary_modes": false, "highest_frequency_cm-1": 335, "optical_frequencies_at_gamma_cm-1": [73, 73, 76, 76, 85, 99, 99, 135, 172, 204, 204, 204, 224, 228, 228, 259, 261, 261, 287, 287, 334], "frequencies_at_zone_boundary_cm-1": {"Z": [39, 39, 47, 47, 52, 67, 93, 93, 93, 93, 147, 170, 204, 204, 204, 224, 228, 228, 261, 261, 280, 287, 287, 333], "X": [64, 64, 70, 70, 103, 103, 108, 108, 129, 129, 173, 173, 219, 219, 233, 233, 245, 245, 259, 259, 263, 263, 303, 303], "R": [69, 69, 70, 70, 99, 99, 103, 103, 134, 134, 173, 173, 219, 219, 233, 233, 243, 243, 261, 261, 263, 263, 304, 304], "A": [81, 81, 92, 92, 112, 112, 135, 135, 149, 149, 172, 172, 186, 186, 203, 203, 214, 214, 246, 246, 292, 292, 332, 332], "M": [81, 81, 92, 92, 114, 114, 132, 132, 149, 149, 173, 173, 186, 186, 203, 203, 214, 214, 246, 246, 290, 290, 335, 335]}, "dispersion_cm-1": {"(ζ, 0, 0)": {"ζ = 0": [0, 0, 0, 73, 73, 76, 76, 85, 99, 99, 135, 172, 204, 204, 204, 224, 228, 228, 259, 261, 261, 287, 287, 334], "ζ = 1/8*": [24, 26, 44, 73, 76, 81, 81, 95, 103, 114, 134, 170, 205, 207, 212, 222, 231, 239, 251, 259, 265, 285, 286, 326], "ζ = 1/4*": [47, 50, 70, 72, 76, 90, 95, 112, 112, 133, 145, 170, 209, 215, 221, 230, 239, 241, 252, 264, 266, 276, 279, 315], "ζ = 3/8*": [60, 62, 70, 73, 89, 96, 112, 113, 126, 128, 166, 173, 213, 224, 227, 230, 242, 247, 252, 259, 266, 272, 288, 309], "ζ = 1/2": [64, 64, 70, 70, 103, 103, 108, 108, 129, 129, 173, 173, 219, 219, 233, 233, 245, 245, 259, 259, 263, 263, 303, 303]}, "(ζ, ζ, 0)": {"ζ = 0": [0, 0, 0, 73, 73, 76, 76, 85, 99, 99, 135, 172, 204, 204, 204, 224, 228, 228, 259, 261, 261, 287, 287, 334], "ζ = 1/8*": [33, 38, 57, 69, 86, 86, 89, 93, 119, 119, 134, 169, 201, 207, 217, 225, 234, 247, 252, 253, 269, 278, 288, 320], "ζ = 1/4*": [58, 66, 73, 81, 98, 105, 110, 119, 132, 148, 152, 170, 195, 207, 212, 229, 230, 242, 253, 259, 266, 279, 300, 316], "ζ = 3/8*": [71, 76, 85, 96, 108, 115, 126, 131, 144, 152, 167, 172, 189, 200, 203, 214, 218, 221, 246, 248, 283, 289, 327, 327], "ζ = 1/2": [81, 81, 92, 92, 114, 114, 132, 132, 149, 149, 173, 173, 186, 186, 203, 203, 214, 214, 246, 246, 290, 290, 335, 335]}, "(0, 0, ζ)": {"ζ = 0": [0, 0, 0, 73, 73, 76, 76, 85, 99, 99, 135, 172, 204, 204, 204, 224, 228, 228, 259, 261, 261, 287, 287, 334], "ζ = 1/8*": [11, 11, 17, 68, 68, 81, 81, 84, 99, 99, 136, 172, 204, 204, 204, 224, 228, 228, 261, 261, 262, 287, 287, 334], "ζ = 1/4*": [22, 22, 32, 61, 61, 79, 86, 86, 97, 97, 140, 171, 204, 204, 204, 224, 228, 228, 261, 261, 270, 287, 287, 333], "ζ = 3/8*": [32, 32, 45, 53, 53, 72, 90, 90, 95, 95, 144, 170, 204, 204, 204, 224, 227, 227, 261, 261, 277, 287, 287, 333], "ζ = 1/2": [39, 39, 47, 47, 52, 67, 93, 93, 93, 93, 147, 170, 204, 204, 204, 224, 228, 228, 261, 261, 280, 287, 287, 333]}}, "density_of_states": {"bin_width_cm-1": 20, "percent_of_modes": [0, 1, 3, 10, 9, 9, 9, 3, 7, 2, 12, 8, 10, 8, 5, 4, 2]}, "mean_frequency_cm-1": 179, "mean_frequency_by_element_cm-1": {"Ba": 97, "Al": 243, "Ge": 146, "F": 228}, "debye_temperature_of_the_mean_frequency_K": 343, "widest_gap_cm-1": 12, "branch_groups": [{"branches": 12, "range_cm-1": [0, 174], "kinetic_energy_percent": {"Ba": 48, "Ge": 43}}, {"branches": 12, "range_cm-1": [186, 335], "kinetic_energy_percent": {"F": 48, "Al": 43}}], "zero_point_energy_meV_per_atom": 33.2, "vibrational_free_energy_meV_per_atom": {"50 K": 33, "100 K": 29, "200 K": 11, "298 K": -18, "600 K": -150, "1000 K": -383}, "vibrational_entropy_J_per_K_mol_atoms": {"50 K": 3.5, "100 K": 10.9, "200 K": 23.7, "298 K": 32.7, "600 K": 49.4, "1000 K": 62.0}, "isochoric_heat_capacity_J_per_K_mol_atoms": {"50 K": 6.8, "100 K": 14.9, "200 K": 21.4, "298 K": 23.2, "600 K": 24.5, "1000 K": 24.8}, "isochoric_specific_heat_at_298_K_J_per_g_K": 0.363, "mean_on_site_force_constant_N_per_m": {"Ba": 90, "Al": 101, "Ge": 106, "F": 61}, "rms_displacement_along_one_axis_at_298_K_Å": {"Ba": 0.097, "Al": 0.095, "Ge": 0.092, "F": 0.11}, "rms_displacement_along_one_axis_at_0_K_Å": {"Ba": 0.039, "Al": 0.055, "Ge": 0.043, "F": 0.065}, "rms_displacement_by_axis_at_298_K_Å": {"Ba": {"c": 0.105, "perpendicular to c": 0.093}, "Al": {"c": 0.105, "perpendicular to c": 0.089}, "Ge": {"c": 0.095, "perpendicular to c": 0.091}, "F": {"c": 0.117, "perpendicular to c": 0.107}}}, "structure": {"origin_choice": 2, "cell": {"a": 4.227, "c": 9.894}, "sites": [["Ba", "2c", 0.25, 0.25, 0.3418], ["Al", "2a", 0.75, 0.25, 0], ["Ge", "2c", 0.25, 0.25, 0.8452], ["F", "2b", 0.75, 0.25, 0.5]], "relaxed_in": "r²SCAN", "starting_structure": "a calculated one from the Materials Project"}, "ground_state": {"method": "r²SCAN", "program": "dft", "energy_above_hull_meV_per_atom": 0, "magnetic_order": "none"}, "notes_on_the_results": {"notes": ["The zone's boundary is listed only where a wave doubles the cell. The softest mode there has 79% of its kinetic energy on Ba and 10% on F, and moves the atoms mostly perpendicular to c.", "It's calculated as a metal, without LO–TO splitting, so if the real crystal has a gap, the top of each band of modes may be too low.", "The remaining notes are on the crystal's structure and ground state.", "The ground state's bands, in r²SCAN, touch or overlap only slightly, and that functional can close a real gap."]}, "run_times": {"this_property": ["r²SCAN single point (8 atoms, 576 k-points): 27 s on 4 vCPUs (AMD EPYC).", "r²SCAN single point, 30 runs: from 21 s (8 atoms, 576 k-points) to 86 s (32 atoms, 144 k-points) on 16 vCPUs (AMD EPYC), summing to 24 min.", "phonopy, phonon spectrum and thermal properties from given force constants (8 atoms): 2 s on 4 vCPUs (AMD EPYC).", "phonopy, phonon density of states from given force constants (8 atoms): 2 s on 4 vCPUs (AMD EPYC).", "phonopy, phonon dispersion from given force constants (8 atoms): 2 s on 4 vCPUs (AMD EPYC).", "Together these used 6.4 vCPU-hours."]}}